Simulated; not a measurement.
{"material": "AuSn with Sb on 4 of 10 Sn sites", "family": "alloyed compounds of solder joints and wire bonds", "design": {"compound": "AuSn", "pad_additive": "none", "pad_percent": 30, "solder_additive": "Sb", "solder_percent": 40}, "formula": "Au5Sn3Sb2", "started_from": "a measured structure of the plain compound (Zeitschrift für Physikalische Chemie, Abteilung B: Chemie der Elementarprozesse, Aufbau der Materie 14, 91, 1931; Crystallography Open Database 1510301)", "space_group_of_that_start": "P6_3/mmc", "method": "r²SCAN, at 0 K, with the cell and atoms relaxed and without spin–orbit coupling", "check_against_measurements": {"summary": "For plain compounds the change of volume passed its check against diffraction, where differences between two missed by 1.6 percentage points (root mean square, 106 crystals), or 2.1 for those of Fe and Co (19). So did an additive's effect on it in alloys without Fe or Co, missing by 0.8 in 10 series. The heat was compared with calorimetry on 52 crystals, and on 11 additions, whose effects it missed by 3.7 kJ for each mole of atoms, against a bar of 2.5, and the energy above rivals is unchecked.", "properties": {"change of volume": {"bar": "missed, with an error in an additive's effect of 1.01 percentage points in alloys with Fe or Co, the only ones that missed, against a bar of 1 and 1.7 for predicting no change", "least_change_taken_as_resolved": "2.2 percentage points"}, "heat of reaction": {"bar": "missed, with an error in a change of 11 kJ for each mole of atoms, against a bar of 8 and 27 for predicting no change", "least_change_taken_as_resolved": "11.1 kJ/mol of atoms"}}}, "warnings": "The compound is in the lowest of the ordered structures that were tried, which isn't always the one that is known, and it may form only when hot or under pressure. Most measured compounds of Cu, Ni, Fe and Co give out more heat than is calculated, so a positive heat needn't mean that one doesn't form. The rivals are the elements and a list of binary compounds, calculated in the same way, with no solid solutions or ternary compounds. Phonons aren't tested.", "volume_change_on_forming_from_the_solid_elements_percent": 0.14, "heat_of_formation_kJ_per_mole_of_atoms": -11.15, "energy_above_its_rivals_kJ_per_mole_of_atoms": 1.75, "rivals_lowest_mixture_by_shares_of_the_atoms": {"Au": 0.1, "AuSb2": 0.3, "AuSn": 0.6}, "largest_move_of_an_atom_on_relaxing_angstrom": 0.03, "largest_strain_of_the_cells_shape_percent": 0.3, "passes_the_test_of_stability": true, "test_of_stability": "On relaxing, no atom moves by over 0.6 Å and the cell's shape strains by at most 12%. The crystal also lies at most 5 kJ for each mole of atoms above its rivals, or, if the compound without additives already lies above its own rivals, at most 5 kJ more than that.", "volume_cubic_angstrom_per_atom": 23.39, "density_g_per_cm3": 11.249, "structure_before_relaxing": {"cell_angstrom": [[8.6253, -3.7911, 0.0], [8.6253, 3.7911, 0.0], [-0.2938, 0.0, 7.0962]], "symbols": ["Au", "Au", "Sb", "Sn", "Au", "Au", "Sb", "Sn", "Au", "Au", "Sb", "Sn", "Au", "Au", "Sb", "Sn", "Au", "Au", "Sn", "Sn"], "fractional_positions": [[0.3, 0.4, 0.45], [0.4, 0.5, 0.15], [0.08333, 0.51667, 0.1], [0.51667, 0.28333, 0.8], [0.7, 0.8, 0.25], [0.8, 0.9, 0.95], [0.48333, 0.91667, 0.9], [0.91667, 0.68333, 0.6], [0.9, 0.0, 0.65], [0.0, 0.1, 0.35], [0.68333, 0.11667, 0.3], [0.11667, 0.88333, 0.0], [0.1, 0.2, 0.05], [0.2, 0.3, 0.75], [0.88333, 0.31667, 0.7], [0.31667, 0.08333, 0.4], [0.5, 0.6, 0.85], [0.6, 0.7, 0.55], [0.28333, 0.71667, 0.5], [0.71667, 0.48333, 0.2]]}, "structure_after_relaxing": {"cell_angstrom": [[8.6449, -3.8056, 0.0196], [8.6449, 3.8056, 0.0196], [-0.2785, 0.0, 7.109]], "symbols": ["Au", "Au", "Sb", "Sn", "Au", "Au", "Sb", "Sn", "Au", "Au", "Sb", "Sn", "Au", "Au", "Sb", "Sn", "Au", "Au", "Sn", "Sn"], "fractional_positions": [[0.29986, 0.40116, 0.45247], [0.40011, 0.50214, 0.15183], [0.08334, 0.5184, 0.10075], [0.51624, 0.28413, 0.79973], [0.69929, 0.80092, 0.25091], [0.79822, 0.90204, 0.94906], [0.4816, 0.91666, 0.89925], [0.91773, 0.68337, 0.59966], [0.90405, -0.00464, 0.65054], [0.00464, 0.09595, 0.34946], [0.68449, 0.11748, 0.3011], [0.11732, 0.88268, -0.0], [0.09796, 0.20178, 0.05094], [0.19908, 0.30071, 0.74909], [0.88252, 0.31551, 0.6989], [0.31663, 0.08227, 0.40034], [0.49786, 0.59989, 0.84817], [0.59884, 0.70014, 0.54753], [0.28433, 0.71567, 0.5], [0.71587, 0.48376, 0.20027]]}, "additives_sites": "One ordered arrangement, the lowest that the learned potential PET-MAD found on relaxing candidates. It also gave the starting volume.", "unused_percentage": "Where the design's additive is \"none\", nothing is added, and the percentage beside it has no effect.", "run_times": ["search of arrangements with the learned potential PET-MAD (20 atoms): 59 s on 16 vCPUs (AMD EPYC).", "r²SCAN relaxation of the cell, 2 runs (20 atoms): 196 to 776 s each on 16 vCPUs (AMD EPYC, Intel Xeon).", "r²SCAN bands in the DFT code (20 atoms): 99 s on 16 vCPUs (AMD EPYC)."]}